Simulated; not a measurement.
{"formula": "SiO2", "space_group": "Immm", "property": "effective masses", "method": {"name": "r²SCAN without spin–orbit coupling or phonons, as the bare bands' conductivity masses, averaged over each edge's carriers at 300 K", "program": "The DFT code and BoltzTraP2 26.3.1", "known_error": "We have no test on bands as narrow as its holes', whose masses depend strongly on the functional, and whose real carriers often hop as small polarons, while in our tests the electrons' masses of 12 semiconductors were 8% off HSE06's."}, "notes": ["A carrier's mass is the harmonic mean over directions.", "The distance to the next band is the least at one k-point, among the states within 0.1 eV of the edge.", "The remaining notes are on the crystal's structure and ground state.", "A real form can lie above another if it is made at high pressure or temperature. DFT can also misrank two forms, as r²SCAN puts rutile above anatase, and hcp Co above bcc.", "The gap in r²SCAN is typically 20 to 30% too narrow, by our tests."], "caution": "The crystal's structure or ground state is in some doubt; see the notes after the results.", "structure": {"cell": {"a": 7.508, "b": 14.223, "c": 18.998}, "sites": [["Si", "4i", 0, 0, 0.1541], ["Si", "8l", 0, 0.2007, 0.0837], ["Si", "8m", 0.2936, 0, 0.2736], ["Si", "16o", 0.2064, 0.202, 0.3248], ["O", "4g", 0, 0.2107, 0], ["O", "4j", 0.5, 0, 0.2505], ["O", "8k", 0.25, 0.25, 0.25], ["O", "8l", 0, 0.0912, 0.1047], ["O", "8l", 0, 0.2176, 0.344], ["O", "8m", 0.176, 0, 0.2028], ["O", "16o", 0.1761, 0.2507, 0.1143], ["O", "16o", 0.2502, 0.4088, 0.1792]], "relaxed_in": "r²SCAN", "starting_structure": "a measured one from the Crystallography Open Database"}, "values": {"electron_mass_mₑ": 0.65, "electron_masses_by_direction_mₑ": {"along b": 0.6, "along a": 0.6, "along c": 0.79}, "electron_density_of_states_mass_mₑ": 0.65, "effective_density_of_conduction_states_at_300_K_per_cm3": 1.3e+19, "conduction_bottom_at": "Γ", "distance_to_the_next_conduction_band_eV": 0.83, "hole_mass_mₑ": 4.1, "hole_masses_by_direction_mₑ": {"along b": 2.5, "along a": 3.4, "along c": 38}, "hole_density_of_states_mass_mₑ": 5.0, "effective_density_of_valence_states_at_300_K_per_cm3": 2.8e+20, "valence_top_at": "Γ", "distance_to_the_next_valence_band_eV": 0.0}, "measured": ["Measured on SiO2 (amorphous): electron mass 0.5 m_e (film, tunnelling effective mass, thermally grown thin oxide, Fowler-Nordheim tunnelling)."], "ground_state": {"method": "r²SCAN", "program": "dft", "energy_above_hull_meV_per_atom": 19, "magnetic_order": "none"}, "notes_on_the_results": {"notes": ["The remaining notes are on the crystal's structure and ground state.", "The crystal lies 19 meV per atom above another structure of this formula, a measured one (COD 9005017) in space group P3_221."]}, "run_times": {"this_property": ["r²SCAN single point with band energies, 7 runs (54 atoms, 12 k-points): from 5 s (bands at 1 k-point) to 2.9 min (bands at 320 k-points) on 16 vCPUs (AMD EPYC), summing to 8.0 min.", "BoltzTraP2, band interpolation and Boltzmann transport (54 atoms, 17 bands, 243 irreducible k-points): 10 s on 4 vCPUs (AMD EPYC).", "Together these used 2.1 vCPU-hours."]}}